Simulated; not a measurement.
{"formula": "La3S4", "space_group": "I-43d", "property": "relaxed structure and ground state", "method": {"name": "r²SCANh", "program": "dft", "in_general": "The crystal is relaxed with density functional theory in a plane-wave PAW code, using r²SCANh, a hybrid of r²SCAN with a tenth of exact exchange, with spin. DFT starts from a learned potential's guess (PET-MAD or PET-OMat) where that lies near the starting structure, and from the starting structure too where the guess goes far. A few collinear magnetic orders are tried wherever a moment survives, and the relaxation keeps the starting symmetry unless such an order lowers it. All this is at 0 K, for perfectly ordered crystals, without zero-point energy, spin–orbit coupling, a Hubbard U or long-range dispersion forces. Here r²SCAN relaxes each crystal first and searches its magnetic orders. r²SCANh then relaxes it again on a coarser k-mesh, and its energy is corrected to the usual mesh by the change that r²SCAN shows between the two. That leaves an error of about 2 meV per atom in an insulator, and up to 20 in a metal. Where both functionals give a crystal no moments and a gap of over 0.15 eV, and r²SCAN shows that the coarser mesh displaces its structure, that is corrected in the same way."}, "notes": ["r²SCANh began from r²SCAN's result, and ran on a coarser k-mesh. Its energy is corrected to the usual mesh by the change that r²SCAN shows between the two, which in a metal leaves it uncertain by 5 to 20 meV per atom."], "structure": {"cell": {"a": 8.749}, "sites": [["La", "12a", 0.375, 0, 0.25], ["S", "16c", 0.0741, 0.0741, 0.0741]], "relaxed_in": "r²SCANh", "starting_structure": "a measured one from the Crystallography Open Database", "before_relaxation": {"space_group": "I-43d", "cell": {"a": 8.73}, "sites": [["La", "12a", 0.375, 0, 0.25], ["S", "16c", 0.075, 0.075, 0.075]]}}, "values": {"volume_Å3_per_atom": 23.92, "density_g_per_cm3": 5.4, "formation_energy_eV_per_atom": -2.512, "band_gap_eV": 0.0, "magnetic_order": "none"}, "measured": ["Measured at an unlisted temperature: a = 8.730 Å (Bulletin de la Societe Chimique de France, page 30, 1969; COD 1539565). The relaxed volume is 0.7% larger. In the measured cell, the relaxed fractional coordinates put every atom within 0.02 Å of its measured place."], "notes_on_the_results": {"notes": ["Relaxed La₃S₄: space group I-43d, 14 atoms in the primitive cell, 23.92 Å³ per atom, 5.40 g/cm³", "Neighbours: La has 8 S (4 at 2.94 and 4 at 3.12 Å). S has 6 La (3 at 2.94 and 3 at 3.12 Å).", "Formation energy: −2.512 eV per atom, from double hcp La (space group P6_3/mmc) and orthorhombic S₈ (space group Fddd).", "Magnetism: no moments. No lower state with moments came from a search in r²SCAN. r²SCANh wasn't started with opposed spins, with which it often opens a gap in a salt whose d levels are partly filled. So such a state may lie lower.", "r²SCAN had relaxed the crystal to 23.99 Å³ per atom.", "Band gap (r²SCANh): none, so it is a metal."]}, "run_times": {"this_calculation": ["r²SCAN single point, 11 runs (14 atoms): from 6 s (5×5×5 k-mesh, light settings) to 22 s (5×5×5 k-mesh, spin-polarised, light settings) on 4 vCPUs (AMD EPYC), summing to 2.2 min.", "r²SCAN single point, 3 runs (spin-polarised, light settings): from 9 s (14 atoms, 5×5×5 k-mesh) to 26 s (28 atoms, 64 k-points) on 16 vCPUs (AMD EPYC), summing to 56 s.", "r²SCAN relaxation (14 atoms, 5×5×5 k-mesh, 4 steps): 15 s on 16 vCPUs (Intel Xeon).", "r²SCAN+U single point, 12 runs (14 atoms): from 12 s (5×5×5 k-mesh, light settings) to 43 s (256 k-points, spin-polarised) on 4 vCPUs, summing to 4.9 min.", "r²SCAN+U single point, 10 runs (spin-polarised): from 13 s (14 atoms, 32 k-points, light settings) to 1.8 min (28 atoms, 64 k-points, light settings) on 16 vCPUs (AMD EPYC), summing to 6.4 min.", "r²SCANh relaxation (14 atoms, 32 k-points, 4 steps): 96 s on 16 vCPUs (AMD EPYC).", "Together these used 2.9 vCPU-hours."]}}